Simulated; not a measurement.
{"formula": "Sc3AgC", "space_group": "R-3c", "property": "Bader charges", "method": {"name": "r²SCAN, with Bader's analysis of the density", "program": "our DFT code", "known_error": "In our tests on over 100 crystals, our DFT code's and VASP's mean charges of an element differed by 0.01 e in the median, and by about 0.3 e at most, in perchlorates, where our DFT code's match a calculation with all the electrons."}, "notes": ["A Bader charge is not an oxidation state: in a salt it's usually smaller, and in an alloy it also counts how the atoms share the space.", "Our own script averages the atoms' charges, and gives any maximum of the density on a bond between two like atoms of a non-metal or metalloid to those atoms.", "Electrons between the atoms, as in an electride, count as an atom's unless the density has a maximum there."], "caution": "The crystal's structure or ground state is in some doubt; see the notes after the results.", "structure": {"cell": {"a": 6.354, "c": 15.646}, "sites": [["Sc", "18e", 0.4457, 0, 0.25], ["Ag", "6a", 0, 0, 0.25], ["C", "6b", 0, 0, 0]], "relaxed_in": "r²SCAN", "starting_structure": "a calculated one from the Alexandria database"}, "values": {"mean_charges_e": {"Sc": 1.56, "Ag": -2.31, "C": -2.39}, "mean_basin_volumes_Å3": {"Sc": 12.0, "Ag": 36.8, "C": 18.5}}, "ground_state": {"method": "r²SCAN", "program": "our DFT code", "energy_above_hull_meV_per_atom": 0, "magnetic_order": "ferromagnetic", "kind_of_order_is_decided_in_this_method": false}, "notes_on_the_results": {"notes": ["The remaining notes are on the crystal's structure and ground state.", "The magnetic order is undecided, since the lowest states are too close to rank with confidence. DFT often gives a metal weak moments that the real one lacks, so this one's may not be real."]}, "run_times": {"this_property": ["Our DFT code, r²SCAN single point with Bader charges (10 atoms, 8×8×8 k-mesh, spin-polarised): 15 s on 16 vCPUs (AMD EPYC)."]}}